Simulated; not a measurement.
{"formula": "MgCdSn2P4", "space_group": "I-4", "property": "relaxed structure and formation energy", "method": {"name": "r²SCAN+rVV10", "program": "dft", "known_error": "On compounds with a large volume per atom in our tests, it missed measured formation enthalpies by 0.06 eV per atom and volumes by 1.7% on average. Its competing phases and elements may have used one too. Put on one zero, their energies agreed within 0.13 meV per atom in nine of ten, but about one magnetic run in fifty ended in another state."}, "notes": ["A learned potential took the relaxation's first steps, and DFT finished it. No distortion of lower symmetry was looked for, except any that an order of spins or orbitals brings, so the crystal may be unstable against one.", "The values with spin–orbit coupling rest on a further run, with no atom moved. All the others leave it out.", "The hull is built from a list of measured and predicted phases of these elements, in the same method. Most of those were relaxed by a learned potential and then loosely by DFT, which in a few left the potential's cell as it was.", "A label such as Sn1 counts that element's sites, in the structure's order.", "Our list of phases has no other structure of this formula, so none was compared.", "The gap in r²SCAN+rVV10 is typically 20 to 30% too narrow, by our tests."], "values": {"formation_energy_eV_per_atom": -0.285, "energy_above_hull_meV_per_atom": 0, "cohesive_energy_eV_per_atom": 3.32, "band_gap_eV": 1.35, "gap_is_direct": true, "least_direct_gap_eV": 1.35, "density_g_per_cm3": 4.14, "volume_Å3_per_atom": 25.0, "magnetic_order": "none", "formation_energy_with_spin_orbit_eV_per_atom": -0.283, "band_gap_with_spin_orbit_eV": 1.34, "least_direct_gap_with_spin_orbit_eV": 1.34, "dimensions_of_bonding": 3, "is_polar": false, "nearest_neighbours_Å": {"Sn–P": 2.51, "Mg–P": 2.53, "Cd–P": 2.57}, "neighbours": {"Mg": "4 P at 2.53 Å [MgP₄ tetrahedron]", "Cd": "4 P at 2.57 Å [CdP₄ tetrahedron]", "Sn1": "4 P at 2.52 Å [SnP₄ tetrahedron]", "Sn2": "4 P at 2.51 Å [SnP₄ tetrahedron]", "P": "2 Sn at 2.51 and 2.52 Å, 1 Mg at 2.53 Å and 1 Cd at 2.57 Å"}, "lowest_mixture_of_other_formulas": [{"formula": "CdSnP2", "space_group": "I-42d", "share_of_atoms": 0.5, "formation_energy_eV_per_atom": -0.164, "structure_is_from": "the Materials Project"}, {"formula": "MgSnP2", "space_group": "I-42d", "share_of_atoms": 0.5, "formation_energy_eV_per_atom": -0.405, "structure_is_from": "the Materials Project"}], "energy_above_that_mixture_meV_per_atom": -1}, "structure": {"cell": {"a": 5.898, "c": 11.496}, "sites": [["Mg", "2a", 0, 0, 0], ["Cd", "2c", 0, 0.5, 0.25], ["Sn", "2b", 0, 0, 0.5], ["Sn", "2d", 0, 0.5, 0.75], ["P", "8g", 0.2447, 0.2529, 0.6236]], "relaxed_in": "r²SCAN+rVV10", "before_relaxation": {"source": "a calculated one from the Open Quantum Materials Database", "space_group": "I-4", "cell": {"a": 5.935, "c": 11.669}, "sites": [["Mg", "2a", 0, 0, 0], ["Cd", "2c", 0, 0.5, 0.25], ["Sn", "2b", 0, 0, 0.5], ["Sn", "2d", 0, 0.5, 0.75], ["P", "8g", 0.2459, 0.2538, 0.6233]]}}, "notes_on_the_results": {"notes": ["Through its 4 P, Mg shares corners with 4 Cd and 8 Sn. Through its 4 P, Cd shares corners with 4 Mg and 8 Sn. Through its 4 P, each Sn shares corners with 4 Mg, 4 Cd and 4 Sn (Sn–P–Sn 110°).", "The formation energy is relative to hcp Mg, hcp Cd, grey Sn and black P (measured enthalpies usually start from red P or else from white P, which lies higher).", "No moments survive from a start with parallel spins.", "The band gap is direct, at Γ."]}, "run_times": {"relaxation_and_ground_state": ["The learned potential PET-MAD, first guess at the structure, which DFT may not use (8 atoms): 13 s on 4 vCPUs (Intel Xeon).", "r²SCAN+rVV10 single point, 3 runs (8 atoms): from 4 s (32 k-points) to 11 s (4×4×4 k-mesh, spin-polarised) on 4 vCPUs, summing to 24 s.", "r²SCAN+rVV10 relaxation (8 atoms, 4×4×4 k-mesh, 5 steps): 12 s on 4 vCPUs (Intel Xeon 6975P-C).", "r²SCAN+rVV10 single point with band energies, 2 runs (8 atoms, 4×4×4 k-mesh): 5 s (bands at 3 k-points) and 47 s (bands at 62 k-points) on 4 vCPUs (AMD EPYC).", "r²SCAN+rVV10+SOC single point with band energies (8 atoms, 32 k-points, bands at 9 k-points): 14 s on 4 vCPUs (Intel Xeon 6975P-C).", "Together these used 7.7 vCPU-minutes."]}}